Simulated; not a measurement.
{"formula": "C22H18O8Zn", "space_group": "C2", "property": "relaxed structure and formation energy", "method": {"name": "r²SCAN+rVV10", "program": "dft", "known_error": "On molecular and organic crystals with hydrogen in our tests, none with a Hubbard U, it put 14 formation energies 0.1 eV per atom below their measured enthalpies, and made volumes 5% too small, on average. Its competing phases and elements may have used any of our builds. Put on one zero, their energies agreed within 0.13 meV per atom in nine of ten, but about one magnetic run in fifty ended in another state."}, "notes": ["The hull is built from a list of measured and predicted phases of these elements, in the same method. Most of those were relaxed by a learned potential and then loosely by DFT, which in a few left the potential's cell as it was.", "The formation energy leaves out zero-point energy, which matters with so much hydrogen.", "The cohesive energy is relative to free atoms, and not to free molecules.", "An organic compound can lie far above the hull and still keep, since its bonds change only over high barriers.", "The groups are judged by their atoms' distances, and leave out bonds to metals.", "A label such as H1 counts that element's sites, in the structure's order.", "The formation energy is relative to hcp Zn, H₂ molecules, graphite and O₂ molecules.", "Our list of phases has no other structure of this formula, so none was compared.", "In a crystal of molecules, the gap in r²SCAN+rVV10 was typically 35 to 45% narrower than by G₀W₀ in our tests."], "structure": {"cell": {"a": 15.258, "b": 5.462, "c": 11.689, "beta": 95.84}, "sites": [["Zn", "2a", 0, -0.0092, 0], ["H", "4c", 0.0115, 0.6781, 0.72], ["H", "4c", 0.0252, 0.0353, 0.5953], ["H", "4c", 0.0597, 0.6022, 0.119], ["H", "4c", 0.1197, 0.3411, 0.5094], ["H", "4c", 0.1408, 0.7733, 0.0881], ["H", "4c", 0.1503, 0.5269, 0.3046], ["H", "4c", 0.1646, 0.1707, 0.1777], ["H", "4c", 0.2037, 0.2221, 0.9413], ["H", "4c", 0.2189, 0.8354, 0.4403], ["C", "4c", 0.0621, 0.3248, 0.8688], ["C", "4c", 0.0822, 0.6784, 0.7423], ["C", "4c", 0.0963, 0.0328, 0.6149], ["C", "4c", 0.1191, 0.5055, 0.8189], ["C", "4c", 0.1339, 0.8532, 0.6923], ["C", "4c", 0.1486, 0.2023, 0.5679], ["C", "4c", 0.2122, 0.5044, 0.8472], ["C", "4c", 0.2272, 0.8507, 0.7222], ["C", "4c", 0.221, 0.5285, 0.3277], ["C", "4c", 0.2407, 0.1997, 0.5971], ["C", "4c", 0.2354, 0.174, 0.1999], ["O", "4c", 0.0202, 0.3387, 0.1458], ["O", "4c", 0.0778, 0.7702, 0.0985], ["O", "4c", 0.0993, 0.1509, 0.9306], ["O", "4c", 0.2506, 0.3376, 0.9224]], "relaxed_in": "r²SCAN+rVV10", "before_relaxation": {"source": "a measured one from the Crystallography Open Database", "space_group": "C2", "cell": {"a": 15.597, "b": 5.509, "c": 12.648, "beta": 95.06}, "sites": [["Zn", "2a", 0, 0, 0], ["H", "4c", 0.0228, 0.6638, 0.7238], ["H", "4c", 0.0356, 0.0177, 0.5999], ["H", "4c", 0.0658, 0.645, 0.1131], ["H", "4c", 0.1204, 0.2869, 0.5183], ["H", "4c", 0.1342, 0.782, 0.0841], ["H", "4c", 0.1666, 0.5287, 0.3103], ["H", "4c", 0.18, 0.1776, 0.185], ["H", "4c", 0.2107, 0.2555, 0.9384], ["H", "4c", 0.2307, 0.806, 0.4309], ["C", "4c", 0.0604, 0.3252, 0.8681], ["C", "4c", 0.0819, 0.6687, 0.7422], ["C", "4c", 0.0949, 0.0175, 0.6167], ["C", "4c", 0.1174, 0.5065, 0.8169], ["C", "4c", 0.1323, 0.844, 0.6919], ["C", "4c", 0.1451, 0.1805, 0.5696], ["C", "4c", 0.2088, 0.5105, 0.8439], ["C", "4c", 0.2226, 0.8443, 0.7222], ["C", "4c", 0.2258, 0.5235, 0.3275], ["C", "4c", 0.2357, 0.1895, 0.599], ["C", "4c", 0.2391, 0.1765, 0.2027], ["O", "4c", 0.0213, 0.3386, 0.146], ["O", "4c", 0.0788, 0.7704, 0.083], ["O", "4c", 0.0963, 0.1583, 0.9298], ["O", "4c", 0.2473, 0.3477, 0.9185]]}}, "values": {"formation_energy_eV_per_atom": -0.399, "energy_above_hull_meV_per_atom": 152, "cohesive_energy_eV_per_atom": 5.22, "band_gap_eV": 2.45, "gap_is_direct": true, "least_direct_gap_eV": 2.45, "density_g_per_cm3": 1.63, "volume_Å3_per_atom": 9.89, "magnetic_order": "none", "covalent_groups_of_non_metals_per_formula_unit": {"C11H7O3": 2, "H2O": 2}, "dimensions_of_bonding": 0, "is_polar": true, "nearest_neighbours_Å": {"H–O": 0.98, "H–C": 1.08, "C–O": 1.25, "C–C": 1.37, "Zn–O": 1.98}, "neighbours": {"Zn": "6 O (2 at 1.98, 2 at 1.99 and 2 at 2.55 Å)", "H1, H2, H4, H6, H7 and H9": "1 C at 1.08 to 1.09 Å", "H3, H5 and H8": "1 O at 0.98 to 1.00 Å, facing 1 O at 1.60 to 1.71 Å (O–H···O 148 to 174°)", "C1": "2 O at 1.25 and 1.29 Å (120° apart) and 1 C at 1.47 Å", "C2, C3, C6, C9, C10 and C11": "1 H at 1.08 to 1.09 Å and 2 C at 1.37 to 1.42 Å (C–C–C 120 to 122°)", "C4, C5 and C8": "3 C at 1.38 to 1.47 Å", "C7": "1 O at 1.36 Å and 2 C at 1.37 and 1.43 Å", "O1": "1 C at 1.25 Å and 1 Zn at 2.55 Å (C–O–Zn 79°)", "O2": "2 H at 0.98 and 0.99 Å (110° apart) and 1 Zn at 1.98 Å", "O3": "1 C at 1.29 Å and 1 Zn at 1.99 Å (C–O–Zn 104°)", "O4": "1 H at 1.00 Å and 1 C at 1.36 Å"}, "shortest_distances_of_other_pairs_Å": {"Zn–C": 2.62}, "lowest_mixture_of_other_formulas": [{"formula": "H2O", "space_group": "R-3", "share_of_atoms": 0.429, "formation_energy_eV_per_atom": -1.067, "structure_is_from": "the Materials Project"}, {"formula": "C", "share_of_atoms": 0.429}, {"formula": "CH4", "space_group": "I-43m", "share_of_atoms": 0.102, "formation_energy_eV_per_atom": -0.258, "structure_is_from": "the Materials Project"}, {"formula": "ZnO", "space_group": "P6_3mc", "share_of_atoms": 0.041, "formation_energy_eV_per_atom": -1.665, "structure_is_from": "the Materials Project"}], "energy_above_that_mixture_meV_per_atom": 152}, "measured": ["Measured at an unlisted temperature: a = 15.597 Å, b = 5.509 Å, c = 12.648 Å and β = 95.06° (Deng et al., Acta Crystallographica E, 2004; COD 2204457). The relaxed volume is 10.5% smaller. In the measured cell, the relaxed fractional coordinates put every atom but H within 0.20 Å of its measured place, and every H within 0.31 Å. A measured place of H is often rough, above all where it was found with X-rays, which hardly see H and put it too near the atom that it is bonded to."], "notes_on_the_results": {"notes": ["DFT reaches this structure both by itself and after a learned potential has taken the relaxation's first steps. No distortion of lower symmetry was looked for, except any that an order of spins or orbitals brings, so the crystal may be unstable against one.", "Its volume ends 10% smaller and its cell's c ends 8% shorter than in the measured structure from which it began. The calculation leaves out thermal and zero-point expansion.", "The strongest bonds, judged by their lengths, form separate ZnH₁₈C₂₂O₈ groups, and the shortest contact between those is H–O at 1.60 Å. Between atoms other than H it is O–O at 2.59 Å.", "No moments survive from a start with parallel spins.", "The band gap is direct, at a point near k = (0.63, 0.47, 0.38). The conduction bands are as low at a point near k = (0.04, 0.55, −0.49), to within 0.01 eV. Here k is in the reciprocal axes of the conventional cell."]}, "run_times": {"relaxation_and_ground_state": ["The learned potential PET-MAD, first guess at the structure, which DFT may not use (49 atoms): 34 s on 4 vCPUs (AMD EPYC).", "r²SCAN+rVV10 single point, 2 runs (49 atoms, spin-polarised): 16 s (16 k-points) and 17 s (24 k-points) on 16 vCPUs (AMD EPYC).", "r²SCAN+rVV10 relaxation, 5 runs (49 atoms): from 12 s (24 k-points, 2 steps) to 47 s (24 k-points, 14 steps) on 16 vCPUs (AMD EPYC), summing to 2.1 min.", "r²SCAN+rVV10 single point with band energies, 3 runs (49 atoms, 24 k-points): from 16 s (bands at 30 k-points) to 27 s (bands at 63 k-points) on 16 vCPUs (AMD EPYC), summing to 60 s.", "Together these used 60 vCPU-minutes."]}}